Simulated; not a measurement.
{"formula": "ThAl2", "space_group": "P6/mmm", "property": "optical response and colour of a metal", "method": {"name": "r²SCAN", "program": "dft", "known_error": "In our tests on 21 metals, its reflectance near 633 nm missed the measured one by 4 percentage points in the median, but by 19 to 28 in copper, TiN and AuAl₂, and in an earlier test by 38 in VN."}, "notes": ["The spectrum is that of independent particles, without local fields or spin–orbit coupling. The free electrons' damping isn't calculated, but taken as 0.1 eV. The transitions between bands are smeared by 0.1 eV, and their lifetimes, which would smooth peaks and dips, are left out.", "A reflectance is a flat surface's at normal incidence, and the colour is that of its mirror reflection in daylight. They and ε are means over polarisations. The film is free-standing and has that mean ε, and the sunlight is AM1.5G. The sphere is far smaller than the wavelength, and a value for a range is a mean over photon energy. The dip is the lowest clear local minimum from 390 to 750 nm, and its place is only rough.", "The lowest plasmon is taken as the first energy at which ε₁ rises through zero with an ε₂ under 2, or under 5 if that zero is sharp. The strongest peak of energy loss can lie far higher. Over 8 eV ε₁ often grazes zero, so the plasmon can be many eV wide, and another zero could have counted. Its energy hasn't been tested against measurement."], "values": {"unscreened_plasma_energy_of_free_electrons_eV": 2.27, "least_unscreened_plasma_energy_over_polarisations_eV": 2.03, "polarisation_of_plasmon_and_onset": "across c", "lowest_plasmon_eV": 13.9, "interband_onset_eV": null, "reflectance_percent": {"450 nm": 61, "550 nm": 57, "633 nm": 60, "650 nm": 60}, "permittivity_at_633_nm": {"ε1": -3.9, "ε2": 24}, "dip_in_reflectance": {"wavelength_nm": 550, "reflectance_percent": 57}, "interband_ε2": {"0.5 eV": 61, "0.75 eV": 43, "1 eV": 40, "1.25 eV": 37, "1.5 eV": 36, "2 eV": 23, "3 eV": 15, "5 eV": 11}, "plasmonic_quality_−ε1/ε2_at_633_nm": 0.16, "colour_CIELAB": {"L*": 80, "a*": 3, "b*": -3, "C*": 4}, "sunlight_absorbed_by_an_opaque_piece_percent": 39, "daylight_through_a_10_nm_film_percent": 20, "width_of_hyperbolic_range_eV": 0.0, "absorption_of_a_small_sphere_in_water_um2_per_um3": {"400 to 700 nm": 12, "700 to 1350 nm": 3.9}, "mean_interband_ε2_from_800_to_2500_nm": 41}, "structure": {"cell": {"a": 4.403, "c": 4.189}, "sites": [["Th", "1a", 0, 0, 0], ["Al", "2d", "1/3", "2/3", 0.5]], "relaxed_in": "r²SCAN", "starting_structure": "a measured one from the Crystallography Open Database"}, "ground_state": {"method": "r²SCAN", "program": "dft", "energy_above_hull_meV_per_atom": 0, "magnetic_order": "none"}, "notes_on_the_results": {"notes": ["The free electrons' plasma energy is 2.27 eV (2.4 across c and 2.0 along c). The plasmon is given for light polarised across c, where the crystal conducts best. That polarisation's ε₁ first rises through zero at 0.48 eV, but with an ε₂ of 73 that is too damped to count as a plasmon. The lowest zero that is sharp, or has little loss, is the plasmon at 13.90 eV.", "Up to 8 eV, the mean ε₂ of the transitions between bands has a local peak of 12 at 5.5 eV. For light polarised across c, the ε₂ of the transitions between bands is already over 1 at 0.3 eV, the lowest energy that is looked at, so no onset is given. A clear window, in which it stays under 1 just above the plasmon, is looked for only where the plasmon lies under 5 eV.", "At 633 nm, by axis, ε is 1.9 + 23i across c and −16 + 27i along c. Depending on the polarisation, it reflects 54% across c and 70% along c, a contrast of 16 points.", "Between 0.5 and 5 eV, a small sphere of it in water absorbs with its most prominent peak at 3.89 eV, where its cross-section for each volume is 84 μm² per μm³ and ε is −3.3 + 4.5i for the polarisation that absorbs most. The sphere's plasmon needs ε₁ near −3.5 and a small ε₂.", "From 1.59 eV to 2.62 eV, ε₁ is negative for one polarisation and positive for another, and that is the widest of several such stretches. But to count as hyperbolic it has to be larger in size than ε₂ in both, and no such range is 0.05 eV wide. Within that stretch it comes nearest at 2.20 eV, where ε is 3.4 + 22i across c and −9.4 + 19i along c."]}, "run_times": {"this_property": ["r²SCAN single point with independent-particle optics (3 atoms, 1,100 k-points, 33 empty bands): 3.9 min on 4 vCPUs (AMD EPYC)."]}}